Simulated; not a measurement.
{"formula": "Bi6TeO12", "space_group": "R-3", "property": "quasiparticle band gap", "method": {"name": "G₀W₀ from r²SCAN, without phonons or spin–orbit coupling, but for the values that name the coupling", "program": "dft", "known_error": "In our tests on nine simple compounds of Tl, Pb or Bi, G₀W₀ from r²SCAN was 0.3 eV too wide on average with spin–orbit coupling."}, "notes": ["For the gap with spin–orbit coupling, each band edge is moved as the coupling moves it in r²SCAN.", "Excitons absorb light below this gap: by some tens of meV in a covalent semiconductor, by up to several tenths of an eV in an oxide, and by 1 to 4 eV where molecular ions or separate groups, such as NO₂⁻ or VO₄³⁻, hold them.", "The DFT code gives the quasiparticle levels, and our own scripts extrapolate them in plane waves and k-points and interpolate them onto a denser mesh of k-points.", "Coordinates of k are in the reciprocal axes of the conventional cell."], "values": {"band_gap_eV": 3.89, "gap_type": "indirect", "valence_top_at": "near k = (0.89, −0.12, 0.03)", "conduction_bottom_at": "near k = (0.72, −0.61, 0.47)", "least_direct_gap_eV": 4.07, "least_direct_gap_at": "zone-boundary point k = (0, 1, 0.5)", "numerical_error_eV": 0.09, "quasiparticle_weight_at_valence_top": 0.77, "quasiparticle_weight_at_conduction_bottom": 0.81, "gap_between_the_same_states_in_r²SCAN_eV": 2.91, "gap_between_the_same_states_with_bare_exchange_eV": 10.1, "band_gap_with_spin_orbit_eV": 3.68, "valence_top_with_spin_orbit_at": "near k = (0.02, 0, 0.9)", "conduction_bottom_with_spin_orbit_at": "near k = (0.72, −0.55, 0.46)", "least_direct_gap_with_spin_orbit_eV": 3.89}, "structure": {"cell": {"a": 10.501, "c": 9.341}, "sites": [["Bi", "18f", 0.046, 0.236, 0.6573], ["Te", "3a", 0, 0, 0], ["O", "18f", 0.0413, 0.1704, 0.8846], ["O", "18f", 0.0386, 0.1999, 0.3895]], "relaxed_in": "r²SCAN", "starting_structure": "a calculated one from the Open Quantum Materials Database"}, "ground_state": {"method": "r²SCAN", "program": "dft", "energy_above_hull_meV_per_atom": 12, "band_gap_eV": 2.91, "band_gap_with_spin_orbit_eV": 2.69, "magnetic_order": "none"}, "notes_on_the_results": {"notes": ["On 27 k-points, with the screening and the empty bands cut off at 100 eV, G₀W₀'s gap is an unconverged 3.68 eV. Extrapolating the mesh, from 8 and 27 points, changes that by −0.03 eV. Extrapolating the basis, by runs with harder PAW files and cutoffs of up to 260 eV on a coarser mesh, and by a remainder that is fitted to higher cutoffs in small cells, changes it by +0.25 eV. An edge lies between the mesh's points, where the correction is interpolated. The numerical error is about ±0.09 eV, mostly from the basis."]}, "run_times": {"this_property": ["G₀W₀@r²SCAN quasiparticle energies with their ground state, 4 runs (19 atoms): from 13 s (2 k-points, 764 bands, 100 eV screening cutoff) to 76 s (2 k-points, 1,544 bands, 165 eV screening cutoff) on 4 vCPUs (AMD EPYC), summing to 2.6 min.", "G₀W₀@r²SCAN quasiparticle energies with their ground state, 2 runs (19 atoms): 30 s (3×3×3 k-mesh, 764 bands, 100 eV screening cutoff) and 87 s (2 k-points, 2,944 bands, 260 eV screening cutoff) on 16 vCPUs (AMD EPYC).", "r²SCAN single point with band energies, 2 runs (19 atoms, 54 k-points): 10 s (bands at 3 k-points) and 11 s (bands at 5 k-points) on 4 vCPUs (AMD EPYC).", "r²SCAN+SOC single point with band energies (19 atoms, 54 k-points, with a search for the band edges over many further k-points): 24 s on 16 vCPUs (AMD EPYC).", "Together these used 49 vCPU-minutes."]}}